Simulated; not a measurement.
{"formula": "MgAl2GeN4", "space_group": "I-42m", "property": "lattice thermal conductivity", "of": {"temperature_K": 300}, "method": {"name": "the phonons' Boltzmann equation with three-phonon, four-phonon and isotope scattering, and wave-like tunnelling between branches, on forces from r²SCAN", "program": "The DFT code, phono3py 4.13 and FourPhonon 1.3, with our own scripts for the force constants", "known_error": "In our test of r²SCAN near 300 K on 44 crystals that are bonded in three dimensions, it lay typically 13% above single crystals' measured values and 50% above polycrystals', and one in ten was off by a factor of 2."}, "notes": ["The crystal is taken as perfectly ordered, and any mixing of its elements on one kind of site, as in a solid solution, would usually lower the conductivity, and greatly if their masses differ widely.", "The conductivity is a mean over directions, for the perfect lattice as it is at 0 K, whether or not that survives to this temperature.", "The force constants were fitted to the forces in 140 randomly displaced supercells, with Born charges found by perturbation theory with r²SCAN.", "The strongest bonds set the cubic forces' share, which says little of a loosely held atom.", "The carriers' medians are weighted by the heat that each mode carries, and that of the free path needn't be the product of the other two. These medians follow whichever modes still carry the heat, so more scattering can raise them.", "Branches are counted from the lowest at each wavevector.", "The phonons' mesh has 1,210 wavevectors, and a listed mode's share of the heat is that of all its equivalent wavevectors together. The modes nearest Γ also stand for the longer waves that the mesh misses, so their shares, and those of the lowest frequencies, depend on the mesh.", "The grains' walls are taken to scatter every phonon. The values by axis within one grain have the bulk crystal's tunnelling.", "Wavevectors q are in the reciprocal axes of the conventional cell.", "The remaining notes are on the crystal's structure and ground state.", "The gap in r²SCAN is typically 20 to 30% too narrow, by our tests."], "values": {"conductivity_W_per_m_K": 92, "conductivity_by_axis_W_per_m_K": {"a": 94, "b": 94, "c": 90}, "isotopically_pure_conductivity_W_per_m_K": 100, "conductivity_in_100_nm_grains_W_per_m_K": 34, "conductivity_by_axis_within_one_100_nm_grain_W_per_m_K": {"a": 36, "b": 36, "c": 32}, "frequency_below_which_heat_is_carried_in_100_nm_grains_cm-1": {"50%": 176, "90%": 389}, "percent_of_heat_by_the_lowest_three_branches_in_100_nm_grains": 61, "lattice_thermal_diffusivity_mm2_per_s": 39, "isochoric_heat_capacity_MJ_per_m3_K": 2.4, "heat_carriers": {"median_free_path_nm": 190, "median_speed_km_per_s": 5.5, "median_lifetime_ps": 35, "percent_of_heat_capacity_that_carries_half_the_heat": 1.7}, "frequency_below_which_heat_is_carried_cm-1": {"50%": 125, "90%": 319}, "percent_of_heat_by_frequency_cm-1": {"0 to 50": 10, "50 to 100": 27, "100 to 150": 26, "150 to 200": 16, "200 to 250": 3, "250 to 300": 5, "300 to 350": 5, "350 to 400": 3, "over 400": 4}, "percent_of_heat_by_branch": {"1": 31, "2": 27, "3": 24, "4": 2, "5": 2, "6": 1, "7 to 24": 13}, "modes_that_carry_the_most_heat": [{"branch": 3, "at": "q = (1/11, 0, 1/5)", "equivalent_wavevectors": 8, "frequency_cm-1": 99, "speed_km_per_s": 9.3, "lifetime_ps": 83, "percent_of_heat": 3.9}, {"branch": 3, "at": "q = (1/11, 0, 0)", "equivalent_wavevectors": 4, "frequency_cm-1": 57, "speed_km_per_s": 8.4, "lifetime_ps": 180, "percent_of_heat": 3.6}, {"branch": 1, "at": "q = (1/11, 0, 0)", "equivalent_wavevectors": 4, "frequency_cm-1": 39, "speed_km_per_s": 5.8, "lifetime_ps": 350, "percent_of_heat": 3.4}, {"branch": 2, "at": "q = (1/11, 0, 0)", "equivalent_wavevectors": 4, "frequency_cm-1": 44, "speed_km_per_s": 6.4, "lifetime_ps": 220, "percent_of_heat": 2.7}, {"branch": 3, "at": "q = (1/11, 1/11, 0)", "equivalent_wavevectors": 4, "frequency_cm-1": 88, "speed_km_per_s": 9.0, "lifetime_ps": 130, "percent_of_heat": 2.6}, {"branch": 2, "at": "q = (1/11, 0, 1/5)", "equivalent_wavevectors": 8, "frequency_cm-1": 67, "speed_km_per_s": 6.4, "lifetime_ps": 76, "percent_of_heat": 1.7}, {"branch": 3, "at": "q = (0, 0, 1/5)", "equivalent_wavevectors": 2, "frequency_cm-1": 62, "speed_km_per_s": 8.0, "lifetime_ps": 140, "percent_of_heat": 1.6}, {"branch": 2, "at": "q = (2/11, 1/11, 1/5)", "equivalent_wavevectors": 16, "frequency_cm-1": 89, "speed_km_per_s": 5.5, "lifetime_ps": 63, "percent_of_heat": 1.5}], "heat_capacity_weighted_anharmonic_linewidth_percent_of_frequency": 0.25, "cubic_forces_at_classical_thermal_displacements_percent_of_harmonic": 13, "four_phonon_percent_of_heat_carrying_phonons_scattering": 1, "tunnelling_percent_of_conductivity": 0}, "structure": {"cell": {"a": 4.501, "c": 8.716}, "sites": [["Mg", "2a", 0, 0, 0], ["Al", "4d", 0, 0.5, 0.25], ["Ge", "2b", 0, 0, 0.5], ["N", "8i", 0.2318, 0.2318, 0.3687]], "relaxed_in": "r²SCAN", "starting_structure": "a calculated one from the Alexandria database"}, "ground_state": {"method": "r²SCAN", "program": "dft", "energy_above_hull_meV_per_atom": 38, "magnetic_order": "none"}, "notes_on_the_results": {"notes": ["The conductivity would be 1% higher without four-phonon scattering, and 1% lower in the relaxation-time approximation.", "Our own correction for the longest sound waves, which phono3py's mesh samples poorly, gives 11% of the conductivity.", "By the fitted force constants, the lowest optical mode at Γ is 292 cm⁻¹, moving the atoms mostly along c, with 54% of its kinetic energy on Mg and 37% on Ge; and the lowest mode of the waves that double the cell, at q = (1/2, 0, 1/2), is 165 cm⁻¹, with 62% of its kinetic energy on Ge, 19% on N and 18% on Al.", "A separate calculation of its harmonic spectrum, by frozen waves, found no imaginary mode at its own wavevectors."]}, "run_times": {"this_property": ["Drawing of randomly displaced supercells: 1 s on 4 vCPUs (AMD EPYC).", "r²SCAN single point, 144 runs: from 5 s (24 atoms, 12 k-points) to 19 s (40 atoms, 9 k-points) on 4 vCPUs (AMD EPYC), summing to 26 min.", "r²SCAN DFPT permittivity and Born charges with their ground state (8 atoms, 5×5×5 k-mesh, further k-points of its own for the field's response): 9 s on 4 vCPUs (Intel Xeon 6975P-C).", "phono3py and FourPhonon, phonon Boltzmann transport with three-phonon scattering and randomly sampled four-phonon processes, after a fit of force constants to given forces (8 atoms, 1,210 three-phonon q-points): 3.2 min on 16 vCPUs (AMD EPYC).", "Together these used 2.6 vCPU-hours."]}}